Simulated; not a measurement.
{"formula": "HfRhPdCu", "space_group": "F-43m", "property": "relaxed structure and formation energy", "method": {"name": "r²SCAN", "program": "dft", "known_error": "On alloys and other crystals with few anions or none in our tests, it missed measured formation enthalpies by 0.05 eV per atom and volumes by 1.5% on average. Its competing phases and elements may have used any of our builds. Put on one zero, their energies agreed within 0.13 meV per atom in nine of ten, but about one magnetic run in fifty ended in another state."}, "notes": ["A learned potential took the relaxation's first steps, and DFT finished it. No distortion of lower symmetry was looked for, except any that an order of spins or orbitals brings, so the crystal may be unstable against one.", "The values with spin–orbit coupling rest on a further run, with no atom moved. All the others leave it out.", "The hull is built from a list of measured and predicted phases of these elements, in the same method. Most of those were relaxed by a learned potential and then loosely by DFT, which in a few left the potential's cell as it was.", "In our tests the cohesive energies of 22 transition metals missed by 0.4 eV per atom on average, and a compound carries its elements' errors in proportion.", "The states at the Fermi level are averaged over about 0.1 eV.", "The formation energy is relative to hcp Hf, fcc Rh, fcc Pd (ferromagnetic in r²SCAN, unlike the real metal; the moments lower that metal by about 10 meV per Pd atom) and fcc Cu."], "structure": {"cell": {"a": 6.229}, "sites": [["Hf", "4a", 0, 0, 0], ["Rh", "4c", 0.25, 0.25, 0.25], ["Pd", "4d", 0.75, 0.75, 0.75], ["Cu", "4b", 0.5, 0.5, 0.5]], "relaxed_in": "r²SCAN", "before_relaxation": {"source": "a calculated one from the Alexandria database", "space_group": "F-43m", "cell": {"a": 6.287}, "sites": [["Hf", "4a", 0, 0, 0], ["Rh", "4c", 0.25, 0.25, 0.25], ["Pd", "4d", 0.75, 0.75, 0.75], ["Cu", "4b", 0.5, 0.5, 0.5]]}}, "values": {"formation_energy_eV_per_atom": -0.612, "energy_above_hull_meV_per_atom": 91, "cohesive_energy_eV_per_atom": 5.56, "band_gap_eV": 0.0, "states_at_fermi_level_per_eV_per_atom": 0.5, "unenhanced_sommerfeld_coefficient_mJ_per_K2_per_mol_of_atoms": 1.17, "density_g_per_cm3": 12.4, "volume_Å3_per_atom": 15.11, "magnetic_order": "none", "formation_energy_with_spin_orbit_eV_per_atom": -0.617, "band_gap_with_spin_orbit_eV": 0.0, "states_at_fermi_level_with_spin_orbit_per_eV_per_atom": 0.44, "dimensions_of_bonding": 3, "is_polar": false, "nearest_neighbours_Å": {"Hf–Pd": 2.7, "Hf–Rh": 2.7, "Rh–Cu": 2.7}, "neighbours": {"Hf": "4 Pd at 2.70 Å, 4 Rh at 2.70 Å and 6 Cu at 3.11 Å", "Rh": "4 Hf at 2.70 Å, 4 Cu at 2.70 Å and 6 Pd at 3.11 Å", "Pd": "4 Hf at 2.70 Å, 4 Cu at 2.70 Å and 6 Rh at 3.11 Å", "Cu": "4 Rh at 2.70 Å, 4 Pd at 2.70 Å and 6 Hf at 3.11 Å"}, "lowest_mixture_of_other_formulas": [{"formula": "Hf3Rh5", "space_group": "Pbam", "share_of_atoms": 0.4, "formation_energy_eV_per_atom": -0.945, "structure_is_from": "the Materials Project"}, {"formula": "HfPd3", "space_group": "P6_3/mmc", "share_of_atoms": 0.3, "formation_energy_eV_per_atom": -0.881, "structure_is_from": "the Materials Project"}, {"formula": "HfPdCu4", "space_group": "F-43m", "share_of_atoms": 0.15, "formation_energy_eV_per_atom": -0.333, "structure_is_from": "OQMD"}, {"formula": "Cu", "share_of_atoms": 0.15}], "energy_above_that_mixture_meV_per_atom": 80}, "notes_on_the_results": {"notes": ["The crystal lies 91 meV per atom above another structure of this formula, one from Alexandria in space group Pmmm. That structure has a formation energy of −0.703 eV per atom and 14.9 Å³ per atom, and is listed with 4 atoms in its primitive cell. On its own mesh of k-points, that structure's gap is zero in r²SCAN.", "No lower state came from starting with parallel spins."]}, "run_times": {"relaxation_and_ground_state": ["The learned potential PET-MAD, first guess at the structure, which DFT may not use (4 atoms): 17 s on 4 vCPUs (AMD EPYC).", "r²SCAN single point, 4 runs (4 atoms): from 8 s (8×8×8 k-mesh, light settings) to 11 s (8×8×8 k-mesh, spin-polarised, light settings) on 4 vCPUs (Intel Xeon), summing to 38 s.", "r²SCAN relaxation, 2 runs (4 atoms, 4 steps): 16 s (9×9×9 k-mesh) and 30 s (15×15×15 k-mesh) on 4 vCPUs (Intel Xeon).", "r²SCAN single point with band energies (4 atoms, 9×9×9 k-mesh, bands at 132 k-points): 20 s on 4 vCPUs (Intel Xeon).", "r²SCAN single point with density of states (4 atoms, 13×13×13 k-mesh): 21 s on 4 vCPUs (Intel Xeon).", "r²SCAN+SOC single point with density of states (4 atoms, 13×13×13 k-mesh): 18 s on 16 vCPUs (Intel Xeon).", "Together these used 14 vCPU-minutes."]}}